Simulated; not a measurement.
{"series": "Ions by the loss of H from MH3(iPr), in the gas", "what_changes": "the central atom, M", "about": "These values are gathered from the members' own records, and the series may have further members that aren't given here. A pair of members is compared in the methods that have both. The methods disagree on it if two put it in opposite orders, each by more than any stated margin, and it's otherwise too close to tell if one is within that margin. Signs are counted likewise. A percentage is null where the mean size is within the margin. Agreement between methods doesn't show that they're right.", "quantities": [{"quantity": "the threshold at 0 K of dissociative attachment, with the electron on what is lost, in eV", "methods_and_checks": ["A threshold is the least energy that an electron has to bring for the parts at rest, with no barrier or resonance calculated, and a negative one means that the step gives out energy. Single points in PySCF, in a triple-zeta basis with diffuse functions (quadruple zeta for CCSD(T)), on ωB97X-D3(BJ) structures, with a shared spin–orbit shift and, unless the value is vertical, zero-point energy. A member may never have been made. Each ion has the lowest form that any start reached. Other isomers weren't searched for, and may lie lower. Thresholds of attachment aren't checked against measurements."], "members": [{"member": "e⁻ + SiH3(iPr) → SiH2(iPr) + H⁻", "ωB97M-V": 3.2, "PBE0-D3(BJ)": 3.14, "r²SCAN-D4": 3.06, "B2GP-PLYP-D3(BJ)": 3.33, "CCSD(T)": 3.21}, {"member": "e⁻ + GeH3(iPr) → GeH2(iPr) + H⁻", "ωB97M-V": 2.8, "PBE0-D3(BJ)": 2.87, "r²SCAN-D4": 2.79, "B2GP-PLYP-D3(BJ)": 3.01, "CCSD(T)": 2.9}, {"member": "e⁻ + SnH3(iPr) → SnH2(iPr) + H⁻", "ωB97M-V": 2.44, "PBE0-D3(BJ)": 2.5, "r²SCAN-D4": 2.4, "B2GP-PLYP-D3(BJ)": 2.62, "CCSD(T)": 2.5}], "agreement": {"margin": 0.05, "all methods": {"on_each_member's_sign": {"agree": 3, "disagree": 0}, "on_each_pair's_order": {"agree": 3, "disagree": 0}}, "PBE0-D3(BJ) against ωB97M-V": {"on_each_member's_sign": {"agree": 3, "disagree": 0}, "on_each_pair's_order": {"agree": 3, "disagree": 0}, "mean_difference": 0.0233, "mean_absolute_difference_as_percent_of_the_mean_size": 2.3, "mean_absolute_difference_in_changes_between_members_as_percent_of_their_mean_size": 17.1}, "r²SCAN-D4 against ωB97M-V": {"on_each_member's_sign": {"agree": 3, "disagree": 0}, "on_each_pair's_order": {"agree": 3, "disagree": 0}, "mean_difference": -0.0633, "mean_absolute_difference_as_percent_of_the_mean_size": 2.3, "mean_absolute_difference_in_changes_between_members_as_percent_of_their_mean_size": 17.1}, "B2GP-PLYP-D3(BJ) against ωB97M-V": {"on_each_member's_sign": {"agree": 3, "disagree": 0}, "on_each_pair's_order": {"agree": 3, "disagree": 0}, "mean_difference": 0.173, "mean_absolute_difference_as_percent_of_the_mean_size": 6.2, "mean_absolute_difference_in_changes_between_members_as_percent_of_their_mean_size": 10.5}, "CCSD(T) against ωB97M-V": {"on_each_member's_sign": {"agree": 3, "disagree": 0}, "on_each_pair's_order": {"agree": 3, "disagree": 0}, "mean_difference": 0.0567, "mean_absolute_difference_as_percent_of_the_mean_size": 2.0, "mean_absolute_difference_in_changes_between_members_as_percent_of_their_mean_size": 11.8}}}, {"quantity": "the threshold at 0 K of dissociative ionisation, in eV", "methods_and_checks": ["A threshold is the least energy that an electron has to bring for the parts at rest, with no barrier or resonance calculated, and a negative one means that the step gives out energy. Single points in PySCF, in a triple-zeta basis with diffuse functions (quadruple zeta for CCSD(T)), on ωB97X-D3(BJ) structures, with a shared spin–orbit shift and, unless the value is vertical, zero-point energy. A member may never have been made. Each ion has the lowest form that any start reached. Other isomers weren't searched for, and may lie lower. The check that follows covers only the members that are marked as within it. On 16 measured thresholds of dissociative ionisation (of halomethanes, three hydrides and three carbonyls), ωB97M-V is off by a mean of 0.25 eV (2.1%), which passes the limit of 3% that was set beforehand, as do its trends."], "members": [{"member": "e⁻ + SiH3(iPr) → SiH2(iPr)⁺ + H + 2 e⁻", "ωB97M-V": 10.77, "PBE0-D3(BJ)": 10.69, "r²SCAN-D4": 10.77, "B2GP-PLYP-D3(BJ)": 10.78, "CCSD(T)": 10.91}, {"member": "e⁻ + GeH3(iPr) → GeH2(iPr)⁺ + H + 2 e⁻", "ωB97M-V": 10.58, "PBE0-D3(BJ)": 10.5, "r²SCAN-D4": 10.6, "B2GP-PLYP-D3(BJ)": 10.57, "CCSD(T)": 10.72}, {"member": "e⁻ + SnH3(iPr) → SnH2(iPr)⁺ + H + 2 e⁻", "ωB97M-V": 10.11, "PBE0-D3(BJ)": 9.99, "r²SCAN-D4": 10.1, "B2GP-PLYP-D3(BJ)": 10.0, "CCSD(T)": 10.17}], "agreement": {"margin": 0.05, "all methods": {"on_each_member's_sign": {"agree": 3, "disagree": 0}, "on_each_pair's_order": {"agree": 3, "disagree": 0}}, "PBE0-D3(BJ) against ωB97M-V": {"on_each_member's_sign": {"agree": 3, "disagree": 0}, "on_each_pair's_order": {"agree": 3, "disagree": 0}, "mean_difference": -0.0933, "mean_absolute_difference_as_percent_of_the_mean_size": 0.9, "mean_absolute_difference_in_changes_between_members_as_percent_of_their_mean_size": 6.1}, "r²SCAN-D4 against ωB97M-V": {"on_each_member's_sign": {"agree": 3, "disagree": 0}, "on_each_pair's_order": {"agree": 3, "disagree": 0}, "mean_difference": 0.00333, "mean_absolute_difference_as_percent_of_the_mean_size": 0.1, "mean_absolute_difference_in_changes_between_members_as_percent_of_their_mean_size": 4.5}, "B2GP-PLYP-D3(BJ) against ωB97M-V": {"on_each_member's_sign": {"agree": 3, "disagree": 0}, "on_each_pair's_order": {"agree": 3, "disagree": 0}, "mean_difference": -0.0367, "mean_absolute_difference_as_percent_of_the_mean_size": 0.4, "mean_absolute_difference_in_changes_between_members_as_percent_of_their_mean_size": 18.2}, "CCSD(T) against ωB97M-V": {"on_each_member's_sign": {"agree": 3, "disagree": 0}, "on_each_pair's_order": {"agree": 3, "disagree": 0}, "mean_difference": 0.113, "mean_absolute_difference_as_percent_of_the_mean_size": 1.1, "mean_absolute_difference_in_changes_between_members_as_percent_of_their_mean_size": 12.1}}}, {"quantity": "the threshold at 0 K of dissociative attachment, with the electron on what remains, in eV", "methods_and_checks": ["A threshold is the least energy that an electron has to bring for the parts at rest, with no barrier or resonance calculated, and a negative one means that the step gives out energy. Single points in PySCF, in a triple-zeta basis with diffuse functions (quadruple zeta for CCSD(T)), on ωB97X-D3(BJ) structures, with a shared spin–orbit shift and, unless the value is vertical, zero-point energy. A member may never have been made. Each ion has the lowest form that any start reached. Other isomers weren't searched for, and may lie lower. Thresholds of attachment aren't checked against measurements."], "members": [{"member": "e⁻ + SiH3(iPr) → SiH2(iPr)⁻ + H", "ωB97M-V": 2.64, "PBE0-D3(BJ)": 2.58, "r²SCAN-D4": 2.61, "B2GP-PLYP-D3(BJ)": 2.71, "CCSD(T)": 2.65}, {"member": "e⁻ + GeH3(iPr) → GeH2(iPr)⁻ + H", "ωB97M-V": 2.04, "PBE0-D3(BJ)": 2.02, "r²SCAN-D4": 2.01, "B2GP-PLYP-D3(BJ)": 2.09, "CCSD(T)": 2.08}, {"member": "e⁻ + SnH3(iPr) → SnH2(iPr)⁻ + H", "ωB97M-V": 1.42, "PBE0-D3(BJ)": 1.36, "r²SCAN-D4": 1.33, "B2GP-PLYP-D3(BJ)": 1.37, "CCSD(T)": 1.39}], "agreement": {"margin": 0.05, "all methods": {"on_each_member's_sign": {"agree": 3, "disagree": 0}, "on_each_pair's_order": {"agree": 3, "disagree": 0}}, "PBE0-D3(BJ) against ωB97M-V": {"on_each_member's_sign": {"agree": 3, "disagree": 0}, "on_each_pair's_order": {"agree": 3, "disagree": 0}, "mean_difference": -0.0467, "mean_absolute_difference_as_percent_of_the_mean_size": 2.3, "mean_absolute_difference_in_changes_between_members_as_percent_of_their_mean_size": 3.3}, "r²SCAN-D4 against ωB97M-V": {"on_each_member's_sign": {"agree": 3, "disagree": 0}, "on_each_pair's_order": {"agree": 3, "disagree": 0}, "mean_difference": -0.05, "mean_absolute_difference_as_percent_of_the_mean_size": 2.5, "mean_absolute_difference_in_changes_between_members_as_percent_of_their_mean_size": 4.9}, "B2GP-PLYP-D3(BJ) against ωB97M-V": {"on_each_member's_sign": {"agree": 3, "disagree": 0}, "on_each_pair's_order": {"agree": 3, "disagree": 0}, "mean_difference": 0.0233, "mean_absolute_difference_as_percent_of_the_mean_size": 2.8, "mean_absolute_difference_in_changes_between_members_as_percent_of_their_mean_size": 9.8}, "CCSD(T) against ωB97M-V": {"on_each_member's_sign": {"agree": 3, "disagree": 0}, "on_each_pair's_order": {"agree": 3, "disagree": 0}, "mean_difference": 0.00667, "mean_absolute_difference_as_percent_of_the_mean_size": 1.3, "mean_absolute_difference_in_changes_between_members_as_percent_of_their_mean_size": 5.7}}}]}